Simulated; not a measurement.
{"formula": "Ta3V8W", "space_group": "P3m1", "property": "electric field gradients and quadrupole couplings", "method": {"name": "r²SCAN", "program": "dft", "known_error": "In our tests on 74 crystals, 83 quadrupole couplings of various elements lay typically 10% from the measured ones, and within 25% four times in five, though small ones can be far off."}, "notes": ["The gradients are for atoms at rest. Vzz is the tensor's principal value of largest size. A coupling is the size of eQVzz/h, for the isotope's tabulated quadrupole moment Q (Stone, IAEA, INDC(NDS)-0833, 2021). A site's number counts its element's sites in the structure's order.", "Spin–orbit coupling is left out, which can move the gradients at and beside Ta and W. In our tests it moved some heavy elements' by next to nothing, and Bi's in Bi₂Se₃ by over half.", "We haven't compared a gradient at W with measurement, so the known error doesn't cover it."], "caution": "Some of these results are doubtful; see the notes after them.", "values": {"sites": {"Ta1": {"Vzz_1e21_V_per_m2": 2.49, "asymmetry": 0.0, "isotope": "181Ta", "quadrupole_coupling_size_MHz": 191, "highest_NQR_line_MHz": 40.8}, "Ta2": {"Vzz_1e21_V_per_m2": 4.54, "asymmetry": 0.0, "isotope": "181Ta", "quadrupole_coupling_size_MHz": 348, "highest_NQR_line_MHz": 74.5}, "Ta3": {"Vzz_1e21_V_per_m2": 4.06, "asymmetry": 0.0, "isotope": "181Ta", "quadrupole_coupling_size_MHz": 311, "highest_NQR_line_MHz": 66.7}, "V1": {"Vzz_1e21_V_per_m2": 4.64, "asymmetry": 0.0, "Vzz_axis": "along c", "isotope": "51V", "quadrupole_coupling_size_MHz": 5.83, "highest_NQR_line_MHz": 1.25}, "V2": {"Vzz_1e21_V_per_m2": 5.06, "asymmetry": 0.0, "Vzz_axis": "along c", "isotope": "51V", "quadrupole_coupling_size_MHz": 6.36, "highest_NQR_line_MHz": 1.36}, "V3": {"Vzz_1e21_V_per_m2": -2.44, "asymmetry": 0.96, "Vzz_axis": "at right angles to c", "isotope": "51V", "quadrupole_coupling_size_MHz": 3.07, "highest_NQR_line_MHz": 0.593}, "V4": {"Vzz_1e21_V_per_m2": -2.33, "asymmetry": 0.7, "Vzz_axis": "at right angles to c", "isotope": "51V", "quadrupole_coupling_size_MHz": 2.93, "highest_NQR_line_MHz": 0.595}, "W": {"Vzz_1e21_V_per_m2": 1.22, "asymmetry": 0.0}}}, "structure": {"cell": {"a": 5.032, "c": 8.043}, "sites": [["Ta", "1a", 0, 0, 0], ["Ta", "1a", 0, 0, 0.3782], ["Ta", "1b", "1/3", "2/3", 0.5037], ["V", "1c", "2/3", "1/3", 0.4401], ["V", "1c", "2/3", "1/3", 0.9393], ["V", "3d", 0.4972, 0.5028, 0.187], ["V", "3d", 0.8358, 0.1642, 0.692], ["W", "1b", "1/3", "2/3", 0.8787]], "relaxed_in": "r²SCAN", "starting_structure": "a calculated one from the Alexandria database"}, "ground_state": {"method": "r²SCAN", "program": "dft", "energy_above_hull_meV_per_atom": 7, "magnetic_order": "none"}, "notes_on_the_results": {"notes": ["By Löwdin's projections, V1's d orbitals hold 4.03 electrons, and dxy + dx²−y² − (dxz + dyz)/2 − dz² is −0.23, with z along the axis of Vzz; V2's d orbitals hold 4.05 electrons, and dxy + dx²−y² − (dxz + dyz)/2 − dz² is −0.29, with z along the axis of Vzz; V3's d orbitals hold 4.03 electrons, and dxy + dx²−y² − (dxz + dyz)/2 − dz² is +0.05, with z along the axis of Vzz. These counts move charge from anions to cations, so they compare only between sites with like neighbours, and to about 0.03 electron. A positive imbalance makes Vzz more positive, but uneven p orbitals, which aren't counted, often outweigh it.", "At Ta1, Ta2, Ta3 and W, a coarser mesh of k-points may change the gradient by up to a quarter, or by 0.04 × 10²¹ V/m² where it is small.", "Where the asymmetry is near 1, Vzz's sign and axis say little."]}, "run_times": {"this_property": ["r²SCAN single point with electric field gradients (12 atoms, 1,352 k-points): 24 s on 16 vCPUs (AMD EPYC).", "r²SCAN single point with electric field gradients (12 atoms, 600 k-points): 40 s on 4 vCPUs (AMD EPYC).", "r²SCAN single point (12 atoms, 600 k-points): 52 s on 4 vCPUs (AMD EPYC).", "Together these used 13 vCPU-minutes."]}}